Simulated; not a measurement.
{"property": "migration barrier, by several methods", "host": "Y3Al5O12", "host_structure": "garnet", "defect": "interstitial Cu", "charge": 2, "unpaired_electrons": 1, "definition": "The highest point of the lowest path that was found on which the guest can travel without end in at least one direction, counted from the defect's lowest form (a form is a relaxed local minimum), at a fixed charge and spin. As for diffusion in equilibrium, the path needn't pass through that form, though a guest that starts there has to get out of it first. The guest may take a host atom's site while that atom stays beside it (within 3.3 Å for the lowest form, unless the path has a lower one, and about 4.7 Å on the way, or 0.3 Å more in the larger cell). It leaves out the energy to form the defect, and any trapping at others. That path is r²SCAN's, for travel along [1 -1 -1]. A rough first look in r²SCAN tried the charges +2, +1 and 0. This one was taken as the lowest of those over part of the gap. It needn't be the stable one at a given Fermi level.", "in_every_method": "The structures are r²SCAN's, in fixed supercells on the host's r²SCAN lattice, and the other methods' values are at those. A method shares the doubts of those that it builds on. There is no zero-point, thermal or spin–orbit term, and the two functionals have no added dispersion term. The number of unpaired electrons is held. A charged cell has a uniform background, and no correction, which would nearly cancel in a barrier.", "check_against_measurements": "The only measured barriers of interstitials in oxides were of H, Li and He in TiO₂, SnO₂ and In₂O₃. The methods agreed far better with each other than with those. The search can miss a lower form or path, which no later method would mend, and a measured barrier can include trapping or be along a harder direction.", "methods": [{"method": "r²SCAN", "program": "dft", "how": "Plane-wave PAW DFT, on the host's r²SCAN lattice, with the supercell fixed and all atoms free. Forms were relaxed from many starts and joined by climbing-image elastic bands, in r²SCAN at 420 eV, in 80 sites with one mean-value k-point. The search then went on from its low forms and hops in 320 sites with the Γ point. In all it took 122 relaxations and 76 bands in r²SCAN. r²SCAN's barrier is from single points on the deciding structures, at 520 eV with one mean-value k-point. Those runs were made earlier, and aren't among the times below.", "known_error": "It missed 5 measured barriers in oxides by 0.42 eV on average (at worst 1.16 too low).", "barrier_eV": 0.46}, {"method": "HSE06", "program": "dft", "how": "r²SCAN's value, plus the change from r²SCAN to HSE06 in self-consistent single points, in 80 sites at 520 eV with one mean-value k-point.", "known_error": "It missed 5 measured barriers in oxides by 0.44 eV on average (at worst 1.17 too low).", "barrier_eV": 0.56}, {"method": "RPA+ on r²SCAN's orbitals", "program": "dft", "how": "r²SCAN's value, plus the change from r²SCAN to exact exchange with random-phase correlation and a local short-range correction, evaluated once on r²SCAN's orbitals. That is for the whole cell of 80 sites at 500 eV, without the cores' correlation, at the one k-point (½, ½, 0).", "known_error": "It missed 5 measured barriers in oxides by 0.47 eV on average (at worst 1.16 too low). Another k-point moved its change by up to 0.24 eV in a test with a small gap, and by 0.03 or less in four others.", "barrier_eV": 0.52, "each_run_with_its_scf": ["14.2 minutes on 32 vCPUs, with 20 GiB", "12.7 minutes on 32 vCPUs, with 20 GiB"]}, {"method": "RPA+ on HSE06's orbitals", "program": "dft", "how": "HSE06's value, plus the change from HSE06 to exact exchange with random-phase correlation and a local short-range correction, evaluated once on HSE06's orbitals. That is for the whole cell of 80 sites at 500 eV, without the cores' correlation, at the one k-point (½, ½, 0).", "known_error": "It missed 5 measured barriers in oxides by 0.47 eV on average (at worst 1.16 too low). Other k-points moved its change by up to 0.05 eV in five hops in Si and Ge.", "barrier_eV": 0.52, "each_run_with_its_scf": ["18.4 minutes on 32 vCPUs, with 32 GiB", "15.2 minutes on 32 vCPUs, with 32 GiB"]}, {"method": "CCSD(T) embedded in RPA+", "program": "dft", "how": "The value in RPA+ on HSE06's orbitals, plus the change when coupled cluster with singles, doubles and perturbative triples replaces it for a region around the defect, in the same cell and at the same k-point. It keeps about 8 to 11 virtual natural orbitals for each occupied one, with an MP2 correction for more. The rest of the crystal stays in RPA+.", "known_error": "It missed 5 measured barriers in oxides by 0.46 eV on average (at worst 1.13 too low). A larger region or more virtual orbitals moved it by up to 0.03 eV in five simple closed-shell hops.", "why_null": "It wasn't run, since a region of whole shells, with all the nearest neighbours of the atoms that change, would have over about 33 occupied orbitals, the limit that was set for these machines' memory.", "barrier_eV": null}], "structures": {"about": "r²SCAN's places in the smaller cell, in Å, of the atoms near the change, at the minimum and then at the saddle, where like atoms are paired by nearness. The saddle needn't lie beside the minimum, so the arrows needn't show a single hop, and an atom's periodic image may be nearer to the guest than the place that is shown.", "unit_cell_ang": [[12.009, 0.0, 0.0], [0.0, 12.009, 0.0], [0.0, 0.0, 12.009]], "supercell_ang": [[-6.005, 6.005, 6.005], [6.005, -6.005, 6.005], [6.005, 6.005, -6.005]], "atoms": ["Cu 0.00 0.00 0.00 → -0.51 0.35 -0.87", "Al -1.42 0.09 2.00 → -0.69 -0.40 1.27", "O -1.43 -1.62 2.07 → -1.41 -1.63 2.18", "O 0.26 0.87 1.67 → 0.52 0.81 1.55", "O -0.03 -1.69 -0.60 → -0.16 -1.38 -0.21", "O -1.87 0.72 0.33 → -1.86 0.70 0.46", "O -3.13 0.60 2.58 → -3.36 0.53 2.62", "O -0.39 2.37 -1.59 → -0.40 2.21 -1.56", "O -0.35 -0.08 -2.83 → -0.32 -0.03 -2.83", "O 1.73 0.55 -0.88 → 1.82 0.59 -1.04", "O -1.12 -0.01 4.10 → -1.09 -0.07 4.42", "Al 0.74 1.18 -2.25 → 0.87 1.25 -2.40", "Al -2.25 1.34 3.98 → -2.23 1.16 3.84", "Y -2.24 1.15 -2.24 → -2.34 1.30 -2.49", "O -2.49 -1.24 -1.84 → -2.47 -1.19 -1.86", "O -1.14 2.47 3.26 → -1.10 2.38 3.24", "Al -0.72 -1.94 -2.27 → -0.78 -1.93 -2.31", "Al 2.39 1.21 0.86 → 2.28 1.18 0.84", "Al -0.72 -1.95 3.83 → -0.74 -1.93 3.89", "Al -3.76 1.18 0.77 → -3.75 1.14 0.83", "O 1.03 -1.27 3.45 → 1.03 -1.26 3.43", "Y -0.74 2.77 0.79 → -0.75 2.69 0.93", "Y -0.74 -3.31 0.77 → -0.75 -3.39 0.82", "Y 2.28 -1.91 -0.70 → 2.30 -1.86 -0.69", "O 2.81 -0.60 1.17 → 2.85 -0.62 1.16", "Y 0.81 1.25 3.89 → 0.80 1.20 3.87", "Y -3.79 -1.99 2.32 → -3.72 -1.85 2.31"]}, "run_times": ["r²SCAN single point, in the DFT code, 2 runs (81 atoms): 14 to 15 s each on 16 vCPUs (AMD EPYC).", "HSE06 single point, in the DFT code, 2 runs (81 atoms): 62 to 90 s each on 16 vCPUs (AMD EPYC).", "RPA+ single point on r²SCAN's orbitals, in the DFT code, 2 runs (81 atoms): 762 to 857 s each on 32 vCPUs (AMD EPYC).", "RPA+ single point on HSE06's orbitals, in the DFT code, 2 runs (81 atoms): 914 to 1,108 s each on 32 vCPUs (AMD EPYC)."]}